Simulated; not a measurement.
{"material": "amorphous Zr₅₂La₄₈ oxide", "family": "amorphous high-κ oxides", "design": {"base": "La", "second": "Zr", "second_percent": 52, "third": null, "third_percent": 0, "fourth": null, "fourth_percent": 0, "nitrogen": 0}, "nominal_atomic_percent": {"La": 17.39, "O": 63.77, "Zr": 18.84}, "method": "The learned potential PET-MAD-S 1.6 cooled 6 melts of about 101 atoms (starting temperature 4000 to 4300 K) at 87 to 270 K/ps, with its pressure corrected to DFT's, to 45% of their starting temperature, and then to 300 K in a few ps. r²SCAN+rVV10 then relaxed each glass's atoms and volume at 0 K. Springs kept the hot anions from pairing. So fast a quench leaves more disorder than a real glass has, and the composition may really crystallise or unmix. VASP then calculated the cells in r²SCAN+rVV10 at one k-point, without spin. A cell counts as relaxed if no force is over 0.15 eV/Å. A learned potential proposes how the ions follow a strain or a field, and directions in which it slides are pinned. That can leave one cell's modulus a fifth too high. The moduli are Voigt's averages, an upper bound. Neighbours are counted within 1.32 times the cation's usual distance to its three nearest anions, and their means are over the cations. The mean bond length averages each kind of bond's median. The formation energy is from the elements' crystals and molecules, whose runs had their own cutoff and k-meshes, with no correction. The electrons' responses are plain r²SCAN's. The spectrum is of independent electrons on a finer mesh, with the empty bands raised by HSE06's shift. Tauc's line is fitted where α is 30,000 to 200,000 per cm, and no gap is given where it ends well below the cells' lowest transitions. The index is at 633 nm, from ε∞ in a finite field, with that spectrum's dispersion.", "check_against_measurements": {"summary": "Against measurements on dense films and bulk glasses of oxides and oxynitrides, this method's mean error, and its root-mean-square error in a change, were: density 1% low and 5% (45 cases); Young's modulus 18% low and 21% (29 cases); index 1% high and 3% (34 cases); dielectric constant κ 3% low and 37% (76 cases); Tauc gap 13% low and 23% (31 cases, and 1 with no value). Over amorphous materials of all sorts, they were 1% high and 2% for 50 bond lengths, and 1% high and 13% for 53 coordination numbers. No formation energy or thermal conductivity was compared.", "properties": {"density": {"bar": "met", "least_change_taken_as_resolved": "12%"}, "Young's modulus": {"bar": "missed, with an error in a change of 21% (23% among films), against a bar of 11% and 64% for predicting no change", "least_change_taken_as_resolved": "26%"}, "refractive index": {"bar": "missed, with an error in a change of 4.1% among films, against a bar of 3.5% and 19% for predicting no change", "least_change_taken_as_resolved": "7%"}, "dielectric constant κ": {"bar": "missed, with an error in a change of 37% (45% among films), against a bar of 15% and 90% for predicting no change", "least_change_taken_as_resolved": "57%"}, "Tauc gap": {"bar": "missed, with an error in a change of 23%, against a bar of 9% and 39% for predicting no change", "least_change_taken_as_resolved": "26%"}, "mean bond length": {"bar": "missed, with an error in a change of 2.7% among films, against a bar of 2% and 22% for predicting no change", "least_change_taken_as_resolved": "4%"}, "mean coordination number": {"bar": "missed, with an error in a change of 13% (15% among films), against a bar of 10% and 69% for predicting no change", "least_change_taken_as_resolved": "17%"}}}, "known_limit": "In the comparison with measurements, five of nine films with much La or Zr had a calculated κ of 1.6 to 1.8 times the measured one, though two of LaLuO₃ had a third too little. So a rise in κ that comes from adding either may not be real.", "density_g_per_cm3": {"mean": 5.78, "standard_error": 0.046, "cells": 6}, "youngs_modulus_gpa": {"mean": 100.235, "standard_error": 3.775, "cells": 6}, "refractive_index": {"mean": 2.099, "standard_error": 0.009, "cells": 4}, "static_dielectric_constant": {"mean": 24.5, "standard_error": 0.299, "cells": 4}, "tauc_gap_ev": {"mean": 5.272, "standard_error": 0.039, "cells": 4}, "mean_coordination": {"mean": 6.486, "standard_error": 0.042, "cells": 6}, "mean_bond_length_angstrom": {"mean": 2.297, "standard_error": 0.005, "cells": 6}, "formation_energy_ev_per_atom": {"mean": -3.72, "standard_error": 0.007, "cells": 6}, "reuss_lower_bound_on_youngs_modulus_gpa": 90.436, "neighbours": {"La": {"O": {"number": 7.019, "median_distance_angstrom": 2.477}}, "O": {"La": {"number": 1.922, "median_distance_angstrom": 2.477}, "Zr": {"number": 1.765, "median_distance_angstrom": 2.101}}, "Zr": {"O": {"number": 5.991, "median_distance_angstrom": 2.101}}}, "spectrum": {"note": "Near and below the gap it includes the defect states that so fast a quench leaves.", "photon_energy_ev": [4.3, 4.8, 5.3, 5.8, 6.3, 6.8, 7.3, 7.8, 8.3], "epsilon_2": [0.0, 0.0, 0.03, 0.585, 2.044, 3.947, 5.206, 5.399, 5.179]}, "notes_on_the_results": {"remarks": ["1 of the 6 melts showed Bragg peaks at first, and ended amorphous only when cooled again, faster.", "HSE06's highest filled and lowest empty levels at Γ, which may be a defect's, lie 5.09, 4.93, 5.41, 4.99 eV apart in the cells. It puts the six levels on each side of the gap 1.11 eV further apart, on average, than r²SCAN does.", "Tauc's line is fitted to the cells' mean r²SCAN spectrum of independent electrons, raised by that much, where α is 30,000 to 200,000 cm⁻¹. α first reaches 10,000 cm⁻¹ at 5.45 eV and 100,000 cm⁻¹ at 5.95 eV.", "The cells' own indices are 2.124, 2.089, 2.099, 2.082, and those cells' mean density is 5.761 g/cm³."]}, "run_times": ["melt and quench on the learned potential PET-MAD-S 1.6 (with VASP's single points, to correct its pressure), 6 runs (97 to 102 atoms): 7,126 to 13,156 s each on 4 vCPUs (AMD EPYC).", "r²SCAN+rVV10 relaxation in VASP, 6 runs (97 to 102 atoms): 467 to 2,736 s each on 16 vCPUs (AMD EPYC, Intel Xeon).", "r²SCAN response to a field in VASP, 4 runs (97 to 102 atoms): 2,170 to 4,504 s each on 16 vCPUs (AMD EPYC, Intel Xeon).", "r²SCAN+rVV10 force constants in VASP, 4 runs (97 to 102 atoms): 768 to 1,934 s each on 16 vCPUs (AMD EPYC, Intel Xeon).", "r²SCAN+rVV10 elastic constants in VASP, 6 runs (97 to 102 atoms): 959 to 1,894 s each on 16 vCPUs (AMD EPYC, Intel Xeon).", "HSE06 levels in VASP, 4 runs (97 to 102 atoms): 360 to 800 s each on 16 vCPUs (AMD EPYC, Intel Xeon).", "r²SCAN optical spectrum in VASP, 4 runs (97 to 102 atoms): 772 to 1,690 s each on 16 vCPUs (AMD EPYC, Intel Xeon)."]}